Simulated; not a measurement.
{"formula": "TaPt14Cu", "space_group": "P4/mmm", "property": "orbital make-up of the electronic states", "method": {"name": "r²SCAN, with Löwdin's projections of the states", "program": "our DFT code", "known_error": "In our tests on 61 crystals, our DFT code and VASP agreed within 0.05 eV on a centre and 1 point on a share nine times in ten, but another choice of orbitals often changes a share by 10 to 60% of itself, and typically moves a centre by 0.1 eV, or by 0.3 for an early metal's d and 0.7 for a metal's p."}, "notes": ["Our DFT code projects the states on free atoms' orbitals, made orthogonal by Löwdin's method, and our own script averages over energy, so counts and shares are approximate.", "A shell's centre is the mean energy of the middle 80% of its filled states, over all its element's atoms, and its marks are the means around their 10% and 90% points. Its count includes its share of the bonds, so a formally empty shell has one too.", "Energies are from the Fermi level, and states are counted down to −12 eV, or −17 for Ta 5d. A shell may have gaps between its marks, so its centre is a mean and needn't be a level. Weight in a distant band can pull a mark far out, and the centre too.", "Densities of states are of both spins, and are converged to about 5%, except beside narrow peaks and in dips. Those at the Fermi level are averaged over about 0.1 eV, so beside a steep edge they take in its tail.", "The rest of the states lies in shells that aren't named, such as most elements' outer s, or in no orbital, as between the atoms. Most metals' empty p shells aren't projected on, so their neighbours' counts and shares take in part of that weight.", "These states are calculated without spin–orbit coupling, which would split Pt 5d and Ta 5d."], "values": {"filled_shells": {"Ta 5d": {"electrons_per_atom": 3.7, "centre_eV": -4.04, "lower_mark_eV": -6.7, "upper_mark_eV": -1.1}, "Pt 5d": {"electrons_per_atom": 8.9, "centre_eV": -3.47, "lower_mark_eV": -6.2, "upper_mark_eV": -0.7}, "Cu 3d": {"electrons_per_atom": 9.7, "centre_eV": -2.24, "lower_mark_eV": -4.0, "upper_mark_eV": -0.9}}, "states_at_the_fermi_level_per_eV_per_atom": 1.13, "mean_states_per_eV_per_atom_in_ranges_from_the_fermi_level": {"−1.5 to 0 eV": 1.21, "−0.3 to 0 eV": 1.23, "0 to 0.3 eV": 0.88, "0 to 1.5 eV": 0.46}, "shares_at_the_fermi_level_percent": {"Pt 5d": 87, "Ta 5d": 3, "Cu 3d": 2, "the rest": 8}, "states_at_the_fermi_level_per_eV_per_atom_of_its_element": {"Ta 5d": 0.48, "Pt 5d": 1.12, "Cu 3d": 0.37}}, "structure": {"cell": {"a": 5.551, "c": 7.879}, "sites": [["Ta", "1a", 0, 0, 0], ["Pt", "1b", 0, 0, 0.5], ["Pt", "1d", 0.5, 0.5, 0.5], ["Pt", "2e", 0, 0.5, 0.5], ["Pt", "2f", 0, 0.5, 0], ["Pt", "8r", 0.25, 0.25, 0.2426], ["Cu", "1c", 0.5, 0.5, 0]], "relaxed_in": "r²SCAN", "starting_structure": "a calculated one from the Alexandria database"}, "ground_state": {"method": "r²SCAN", "program": "our DFT code", "energy_above_hull_meV_per_atom": 41, "magnetic_order": "none"}, "notes_on_the_results": {"notes": ["Within 1.5 eV of the Fermi level the density of states, per eV and atom and averaged over about 0.1 eV, is highest (1.41) at the lower end of that range. Within 1.5 eV of the Fermi level it is lowest (0.23) at +0.95 eV."]}, "run_times": {"this_property": ["Our DFT code, r²SCAN single point with density of states (16 atoms, 245 k-points, 1,296-point k-mesh for the density of states): 57 s on 16 vCPUs (Intel Xeon)."]}}